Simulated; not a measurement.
{"formula": "Sr6Ni5O15", "space_group": "R32", "property": "magnetic ordering temperature, exchange couplings and magnons", "method": {"name": "r²SCAN+U (U = 2.4 eV on Ni) fit to collinear orders' energies, with a classical Monte Carlo", "program": "The DFT code and UppASD 6.0.2", "known_error": "On oxides and fluorides with a U it was mostly too low, and came within a quarter of the measured ordering temperature for 7 of 9 in our first test but only 1 of 11 in a second, where it gave 0.1 to 2 times the measured one, and it was far too high for a ferromagnetic iodide."}, "notes": ["These values belong to the calculated collinear order, which may well not be the real one, and another order would have others.", "The couplings are from the energies of collinear orders, with the relaxed crystal held. 6 runs were made, in cells of up to 52 atoms. The k-meshes have 16 points.", "The model leaves out anisotropy, which can hold a collinear order against a small gain.", "The Curie–Weiss temperature is much rougher than an ordering temperature, and can have the wrong sign where couplings compete.", "A coupling's neighbours are the number of such pairs that an atom of its first site has, on average.", "With the same couplings, quantum spins S would have mean-field and Curie–Weiss temperatures (S + 1)/S times as large as these classical ones.", "With a U the couplings and magnons may still be too strong. Classical spins order too low, which can hide that in the temperature.", "An element's sites are numbered as they come in the structure.", "The remaining notes are on the crystal's structure and ground state.", "In our tests on oxides of divalent Mn or Ni, the gap in r²SCAN with a U was mostly too narrow, by up to 1.8 eV.", "r²SCAN+U can choose the wrong magnetic order, or give one to a crystal that really has none."], "caution": "The crystal's structure or ground state is in some doubt; see the notes after the results.", "values": {"curie_temperature_K": null, "mean_field_temperature_K": null, "curie_weiss_temperature_K": -2.8, "model_keeps_the_order": false, "magnon_bandwidth_meV": null, "mean_spins_with_what_they_induce_μB": {"Ni1": 2.0}, "chief_couplings": [{"pair": "Ni1–Ni1", "distance_Å": 6.87, "neighbours": 6, "J_meV": -0.12}]}, "structure": {"cell": {"a": 9.436, "c": 12.535}, "sites": [["Sr", "9d", 0.3533, 0, 0], ["Sr", "9e", 0.6648, 0, 0.5], ["Ni", "3a", 0, 0, 0], ["Ni", "6c", 0, 0, 0.2091], ["Ni", "6c", 0, 0, 0.4046], ["O", "9e", 0.1507, 0, 0.5], ["O", "18f", 0.01, 0.8507, 0.6872], ["O", "18f", 0.0192, 0.1642, 0.1232]], "relaxed_in": "r²SCAN+U (U = 2.4 eV on Ni)", "starting_structure": "a guess, made by putting other elements into another crystal's structure, and relaxing or resizing it with learned potentials"}, "ground_state": {"method": "r²SCAN+U", "program": "dft", "energy_above_hull_meV_per_atom": 9, "magnetic_order": "ferromagnetic", "kind_of_order_is_decided_in_this_method": false}, "notes_on_the_results": {"notes": ["They are fitted to E = −Σ J e·e over pairs of unit vectors, so a positive J favours parallel spins. There is 1 coupling, out to 6.9 Å, which takes in those of longer bonds. The fit misses the energies by 0.00 meV per spin, where those energies span 0.73 meV per spin. One of the orders lies 0.73 meV per spin below the calculated order.", "All of one atom's couplings add up to: Ni1 −0.73 meV.", "Cooled in UppASD, the model ends in another collinear order, 0.73 meV per spin below this order. In that state the Ni1–Ni1 pairs at 6.87 Å that are parallel in this order have a mean cosine of −1.00.", "In a classical Monte Carlo (UppASD) the cooled state orders at 2.0 K, against 2.8 K in mean field. Since that state isn't the collinear order that was calculated, neither of its temperatures is given as a value.", "The remaining notes are on the crystal's structure and ground state.", "The magnetic order is undecided, since the lowest states are too close to rank with confidence.", "The gap depends on the order: in r²SCAN+U and on the same k-points, another state, with opposed spins and no net moment, has a gap that is 0.07 eV wider."]}, "run_times": {"this_property": ["r²SCAN+U single point, 6 runs (52 atoms, 16 k-points, spin-polarised): 40 s to 3.2 min each on 16 vCPUs, summing to 7.8 min.", "UppASD, classical Heisenberg Monte Carlo temperature scan with the model's ground state (1 spin and 3 couplings per cell, supercells of some thousands of spins): 25 s on 16 vCPUs (AMD EPYC).", "Together these used 2.2 vCPU-hours."]}}